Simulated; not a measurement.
{"formula": "Ba2Sr6Ag", "space_group": "Fm-3m", "property": "plasma frequency and Fermi velocity", "method": {"name": "r²SCAN", "program": "The DFT code and BoltzTraP2 26.3.1", "known_error": "In our tests on 28 metals, its plasma frequencies missed the measured ones by 13% in the median and were mostly too high, most of all in the magnets Fe and FeSn, at 1.7 and 2.6 times the measured."}, "notes": ["BoltzTraP2 interpolated the bands from 120 irreducible k-points. The sums over the Fermi surface are at 300 K, without spin–orbit coupling. The plasma frequency is Drude's, unscreened. All electrons are taken to have one mean free path λ, which isn't calculated. Correlations that make electrons heavier are left out.", "These are the figures of the magnetic order that is given, and can change much with that order.", "The remaining notes are on the crystal's structure and ground state.", "r²SCAN can give a metal moments that are too large, or that the real one lacks, and can choose the wrong order."], "structure": {"cell": {"a": 12.576}, "sites": [["Ba", "8c", 0.25, 0.25, 0.25], ["Sr", "24e", 0.2527, 0, 0], ["Ag", "4a", 0, 0, 0]], "relaxed_in": "r²SCAN", "starting_structure": "a calculated one from the Alexandria database"}, "values": {"plasma_frequency_eV": 1.67, "rms_fermi_velocity_1e5_m_per_s": 2.26, "resistivity_times_mean_free_path_1e-16_ohm_m2": 44.6, "spin_polarisation_of_current_percent": 36}, "ground_state": {"method": "r²SCAN", "program": "dft", "energy_above_hull_meV_per_atom": 13, "magnetic_order": "ferromagnetic"}, "notes_on_the_results": {"notes": ["The mean plasma frequency is 1.37 eV for the majority spin and 0.95 eV for the minority spin, which add in squares. In these sums the two spins have 0.55 and 0.60 states per eV and atom, with root-mean-square velocities of 2.69 and 1.78 × 10⁵ m/s. With one relaxation time, the current's spin polarisation is 36%, in favour of the majority spin."]}, "run_times": {"this_property": ["r²SCAN single point with band energies, 7 runs (9 atoms, 6×6×6 k-mesh, spin-polarised): from 25 s (bands at 16 k-points) to 91 s (bands at 320 k-points) on 16 vCPUs (AMD EPYC), summing to 6.9 min.", "BoltzTraP2, band interpolation and Boltzmann transport, 4 runs (9 atoms, 16 bands): from 3 s (16 irreducible k-points) to 3 s (120 irreducible k-points) on 4 vCPUs (AMD EPYC), summing to 12 s.", "Together these used 1.9 vCPU-hours."]}}